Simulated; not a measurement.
{"formula": "SrZr(BO3)2", "space_group": "R-3", "property": "Seebeck coefficient against doping and temperature", "of": {"carriers": "holes"}, "method": {"name": "Boltzmann equation at a constant relaxation time, on r²SCAN's bands with spin–orbit coupling", "program": "The DFT code and BoltzTraP2 26.3.1", "known_error": "In our only tests with gaps over 1 eV in r²SCAN, on three oxides and TiCoSb, whose gaps reach 2.2 eV, it fell short of all 14 measured coefficients, typically by a third."}, "notes": ["BoltzTraP2 interpolated the bands from 126 k-points that symmetry leaves distinct, and misses further points near the edges by about 1 meV.", "Each mass is that of one parabolic band with as many holes and the same conductivity or Seebeck coefficient.", "The values without an axis are for grains of all orientations side by side.", "While one sign of carrier conducts, the coefficient depends on how the relaxation time changes with energy, and not on its length. The second set of values has scattering in proportion to the density of states, which in doped crystals missed measurements by more, nearly always falling short, and sometimes had the wrong sign.", "Doping only moves the Fermi level in the static crystal's bands, which is crude at 10²¹ per cm³. Phonon drag and polarons are left out, and whether the crystal can be so doped or so heated isn't calculated.", "The remaining notes are on the crystal's structure and ground state.", "The gap in r²SCAN is typically 20 to 30% too narrow, by our tests."], "caution": "Some of these results are doubtful; see the notes after them.", "values": {"net_doping_per_cm3": [1e+18, 1e+19, 1e+20, 1e+21], "seebeck_coefficient_microvolt_per_K": {"300 K": [701, 503, 308, 138], "600 K": [790, 592, 394, 201], "900 K": [830, 632, 433, 236]}, "seebeck_coefficient_with_scattering_by_density_of_states_microvolt_per_K": {"300 K": [624, 426, 232, 63], "600 K": [723, 524, 327, 136], "900 K": [778, 579, 381, 186]}, "seebeck_coefficient_by_axis_microvolt_per_K": {"a": {"300 K": [703, 505, 310, 140], "600 K": [792, 594, 396, 203], "900 K": [832, 634, 435, 238]}, "c": {"300 K": [691, 493, 298, 127], "600 K": [779, 580, 382, 189], "900 K": [819, 621, 422, 225]}}, "conductivity_over_relaxation_time_1e18_per_ohm_m_s": {"300 K": [0.012, 0.12, 1.2, 9.9], "600 K": [0.0071, 0.071, 0.7, 6.3], "900 K": [0.0047, 0.047, 0.46, 4.3]}, "conductivity_over_relaxation_time_by_axis_1e18_per_ohm_m_s": {"a": {"300 K": [0.015, 0.14, 1.4, 12], "600 K": [0.0089, 0.089, 0.88, 7.9], "900 K": [0.0059, 0.059, 0.58, 5.4]}, "c": {"300 K": [0.0065, 0.065, 0.63, 5.1], "600 K": [0.0036, 0.035, 0.35, 3.0], "900 K": [0.0022, 0.022, 0.22, 2.0]}}, "fermi_level_below_the_valence_band_top_eV": {"300 K": [-0.15, -0.09, -0.02, 0.05], "600 K": [-0.37, -0.25, -0.13, 0.0], "900 K": [-0.61, -0.43, -0.25, -0.07]}, "conductivity_mass_in_electron_masses": {"300 K": [2.4, 2.4, 2.4, 2.8], "600 K": [4.0, 4.0, 4.0, 4.5], "900 K": [6.1, 6.1, 6.1, 6.6]}, "seebeck_mass_in_electron_masses": {"300 K": [5.0, 5.0, 5.0, 5.4], "600 K": [5.0, 5.0, 5.0, 4.8], "900 K": [4.5, 4.5, 4.5, 4.3]}, "highest_power_factor_over_relaxation_time_1e10_W_per_m_K2_s": {"300 K": 19, "600 K": 25, "900 K": 24}, "doping_at_that_power_factor_per_cm3": {"300 K": 8e+20, "600 K": 1e+21, "900 K": 1e+21}, "seebeck_coefficient_at_that_power_factor_microvolt_per_K": {"300 K": 150, "600 K": 201, "900 K": 236}, "gap_of_these_bands_eV": 5.27}, "structure": {"cell": {"a": 5.049, "c": 16.655}, "sites": [["Sr", "3a", 0, 0, 0], ["Zr", "3b", 0, 0, 0.5], ["B", "6c", 0, 0, 0.2401], ["O", "18f", 0.0375, 0.4268, 0.908]], "relaxed_in": "r²SCAN", "starting_structure": "a calculated one, made by putting other elements into a structure from the Materials Project or the Crystallography Open Database and relaxing it with the learned potential PET-OMat"}, "ground_state": {"method": "r²SCAN", "program": "dft", "energy_above_hull_meV_per_atom": 0, "magnetic_order": "none"}, "notes_on_the_results": {"notes": ["The bands have a gap of 5.27 eV, against a gap of 5.27 eV without spin–orbit coupling.", "Within 0.3 eV of their top, the valence bands have maxima at the zone-boundary point k = (0, 0.5, 1) (3 valleys), at Γ (one valley, 0.07 eV lower) and at a point near k = (0.29, −0.19, 0.69) (6 valleys, 0.25 eV lower). Here k is in the reciprocal axes of the conventional cell. Valleys with a barrier of under 15 meV between them count as one.", "The highest power factor is sought among the dopings of 10¹⁷ to 10²¹ per cm³ that give the coefficient the carriers' own sign, and leave the Fermi level within 0.5 eV of the gap. At 600 and 900 K it is still rising at one of those limits."]}, "run_times": {"this_property": ["r²SCAN+SOC single point with band energies, 2 runs (10 atoms, 81 k-points): 13 s (bands at 56 k-points) and 14 s (bands at 98 k-points) on 16 vCPUs (Intel Xeon).", "BoltzTraP2, band interpolation and Boltzmann transport (10 atoms, 12 bands, 126 irreducible k-points): 8 s on 4 vCPUs (AMD EPYC).", "BoltzTraP2, band interpolation and search for valleys (10 atoms, 12 bands, 126 irreducible k-points): 2 s on 4 vCPUs (AMD EPYC).", "Together these used 7.9 vCPU-minutes."]}}